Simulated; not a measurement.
{"formula": "GdVO4", "space_group": "I4_1/amd", "property": "barrier to an atom's migration", "of": {"atom": "O", "mechanism": "interstitial", "path": "the easiest that leads in all three directions"}, "method": {"name": "r²SCAN in a supercell, on paths from nudged elastic bands in the learned potential PET-OMat", "program": "The DFT code, with UPET 0.3.1 and ASE 3.30 for the paths", "known_error": "For insulators' own interstitials we have compared only four barriers with measurements, and plain r²SCAN was 0.2 to 0.4 eV too low for F in three fluorites, and 0.06 for Ag in AgBr; the highest of those barriers is about 1.0 eV; none of those tests was on a magnet."}, "notes": ["The barrier is the least energy, above the lowest form of one isolated interstitial, at which the hops that were found join into one network in three directions. The energy to make the interstitial, its binding to other defects, and zero-point motion are left out.", "The supercell has 48 atoms and repeats every 9.6 Å, with the crystal's lattice held. The supercell is neutral, but its interstitial may pass charge to the crystal's bands, and a real one may be charged.", "Fixed settings of the search for hops, unless a run says otherwise: BFGS relaxes the defect's forms to 0.015 eV/Å or for 150 steps, whichever comes first. A band starts with 5 to 9 images between its ends, and has springs of 1 eV/Å² and the improved tangent. FIRE moves it to 0.3 eV/Å or for 25 steps, and then, with its top image climbing and looser limits for the others, to 0.04 eV/Å or for 80 steps. A band that passes a resting place is split there. A top image that hasn't settled is then moved on its own, by BFGS. A hop is given up if its ends relax to other places, if over 0.12 eV/Å is left on its top image, or if an atom jumps over 2.2 Å between images. In a larger cell BFGS relaxes each form and saddle to 0.01 eV/Å or for 110 steps, with a saddle kept from moving along its band. Any band still running 120 minutes into the search is stopped, and so is any relaxation at 180 minutes.", "Fixed settings of DFT's correction of a hop: it takes up to 10 quasi-Newton steps, which start from the potential's force constants and move no atom over 0.2 Å. They end once the next is predicted to change the energy by under 0.02 eV, or 0.06 after the last that is allowed, and that change is added. A saddle whose first forces reach 0.15 eV/Å (rms) is also tested by a step off it, if any step is left.", "The remaining notes are on the crystal's structure and ground state.", "In a wide-gap oxide of Ti, V, Nb, Ta, Mo or W, the gap in r²SCAN is typically 0 to 15% below the measured edge of absorption, by our tests.", "r²SCAN can choose the wrong magnetic order, or give one to a crystal that really has none."], "caution": "Some of these results are doubtful; see the notes after them.", "structure": {"origin_choice": 2, "cell": {"a": 7.214, "c": 6.34}, "sites": [["Gd", "4a", 0, 0.75, 0.125], ["V", "4b", 0, 0.25, 0.375], ["O", "16h", 0, 0.0676, 0.2032]], "relaxed_in": "r²SCAN", "starting_structure": "a measured one from the Crystallography Open Database"}, "values": {"barrier_in_all_three_directions_eV": 1.24, "hops_calculated_in_DFT": [{"between": "form A and form B", "atoms_move_by_Å": [2.55, 0.76, 0.75], "saddle_above_the_lowest_form_eV": 1.24}, {"between": "form A and form A", "atoms_move_by_Å": [2.26, 0.75, 0.75], "saddle_above_the_lowest_form_eV": 1.24}, {"between": "form B and form B", "atoms_move_by_Å": [2.55, 0.76], "saddle_above_the_lowest_form_eV": 1.25}, {"between": "form A and form B", "atoms_move_by_Å": [2.85, 0.76, 0.75], "saddle_above_the_lowest_form_eV": 1.25}, {"between": "form B and form B", "atoms_move_by_Å": [2.85, 0.76], "saddle_above_the_lowest_form_eV": 1.25}, {"between": "form A and form A", "atoms_move_by_Å": [2.22, 0.75, 0.75], "saddle_above_the_lowest_form_eV": 1.3}], "energy_above_the_lowest_form_eV": {"form A": 0.0, "form B": 0.01}, "neighbours_of_the_atom_that_moves_farthest": {"at_the_limiting_saddle": "1 Gd at 2.26 Å, 2 V at 2.26 to 2.51 Å and 2 O at 1.74 to 1.95 Å", "nearest_other_atom_there": "O at 2.66 Å", "nearest_Gd_there_had_they_not_moved": "2.16 Å"}, "by_the_learned_potential_alone": {"barrier_in_all_three_directions_without_size_correction_eV": 1.08, "energies_along_the_limiting_hop_without_size_correction_eV": [0.0, 0.05, 0.15, 0.49, 1.08, 0.18, 0.01], "limiting_hop_bows_by_Å": 0.4}}, "ground_state": {"method": "r²SCAN", "program": "dft", "energy_above_hull_meV_per_atom": 0, "magnetic_order": "antiferromagnetic"}, "notes_on_the_results": {"notes": ["The potential's own values and the hops' lengths come from structures that the learned potential PET-OMat relaxed and DFT didn't. The potential was trained on PBE.", "As the potential relaxes it in this supercell, without DFT, the interstitial can rest in several forms. Form A is a pair of O atoms 1.51 Å apart, in place of one on a site of O. Form B, which is 0.01 eV higher, is at (0.39, 0.06, 0.31), with 1 V at 1.94 Å and 1 O at 1.51 Å.", "For the lowest interstitial and the other form, DFT's energy is that of a structure which the potential relaxed and DFT didn't, since DFT's forces on it were already small.", "The barrier isn't corrected for the strain between the defect and its periodic copies, which is often worth 0.1 eV. The potential's correction, from a cell of 288 atoms (16.3 Å), wasn't applied, since not every form and saddle could be followed into that cell.", "The supercell's net moment is 0.0 μB with the interstitial at rest, and 0.0 at the saddle. Each was started from one pattern of spins, and other states of the spins or orbitals, which weren't searched, could shift the barrier.", "On the potential's interstitial and saddle, r²SCAN found forces of 0.11 eV/Å (rms). Relaxing the saddle in r²SCAN moved atoms by up to 0.11 Å. That took 1 step for the saddle.", "No barrier is given for the easiest path, since one candidate hop's saddle wasn't reached or wasn't sought, and the learned potential's rough energy halfway along it leaves open that this hop gives a lower path.", "For such a defect a potential can be much farther from DFT than for a simple ion in a salt. The saddle that limits the potential's easiest path in the larger cell lies there at 0.89 eV, against 1.24 eV in the supercell, so the cell's size may matter more than usual. To the potential this lattice is squeezed, with a mean pressure of 4.6 GPa, which can shift its own values. PET-OMat learned the oxides and fluorides of V with a Hubbard U. PET-OMat takes no spins as input, and learned mostly from parallel ones.", "In the supercell the potential has 1.24 eV for the saddle that limits its own easiest path, and on the same structures, with no atom moved, a second potential, MACE-MPA-0, has 1.10 eV.", "The search follows a limited number of forms and hops, and can miss a lower path. Of 22 candidate hops, 12 were followed to a saddle, and 4 of those proved to be several hops in a row."]}, "run_times": {"this_property": ["The learned potential PET-OMat, relaxations and nudged elastic bands for an interstitial's hops (49 atoms, at least 12 paths, minima and saddles relaxed again with 289 atoms): 28 min on 16 vCPUs (Intel Xeon).", "The learned potential PET-OMat, finite-difference Hessian to precondition DFT's steps, 8 runs (49 atoms): 34 to 41 s each on 4 vCPUs (AMD EPYC), summing to 4.8 min.", "r²SCAN single point, 21 runs (49 atoms, 1 k-point, spin-polarised): 21 to 37 s each on 4 vCPUs (AMD EPYC), summing to 9.8 min.", "Together these used 8.5 vCPU-hours."]}}